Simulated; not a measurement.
{"formula": "Cs2LiFeBr6", "space_group": "Fm-3m", "property": "magnetic ground state among collinear orders", "method": {"name": "r²SCAN+U+rVV10 (U = 2.5 eV on Fe)", "program": "dft", "known_error": "On oxides and halides with a U in our tests, it told rightly whether a magnet has a net moment or is an antiferromagnet in 158 of 184, missed measured ordered moments by 0.3 μB on average, and gave an order to 10 of 11 that really have none. Its competing phases and elements may have used any of our builds. Put on one zero, their energies agreed within 0.13 meV per atom in nine of ten, but about one magnetic run in fifty ended in another state."}, "notes": ["The moments are spins alone, and a site's is that within a sphere whose radius is about 0.4 of its atom's shortest bond.", "In our tests on five chlorides and bromides, the gap in r²SCAN with a U was up to 1.5 eV too narrow."], "caution": "Some of these results are doubtful; see the notes after them.", "structure": {"cell": {"a": 10.62}, "sites": [["Cs", "8c", 0.25, 0.25, 0.25], ["Li", "4a", 0, 0, 0], ["Fe", "4b", 0.5, 0.5, 0.5], ["Br", "24e", 0.2587, 0, 0]], "relaxed_in": "r²SCAN+U+rVV10 (U = 2.5 eV on Fe)", "starting_structure": "a calculated one from the Alexandria database"}, "values": {"magnetic_order": "antiferromagnetic", "kind_of_order_is_decided_in_this_method": true, "net_moment_μB_per_formula_unit": 0.0, "site_moments_μB": {"Fe": [4.02, -4.02], "Br": [0.09, -0.09]}, "list_of_orders": [{"order": "the ground state's order (spins opposed in 2/3 of the Fe–Fe pairs at 7.51 Å)", "energy_meV_per_magnetic_atom": -17.8}, {"order": "spins opposed in half of the Fe–Fe pairs at 7.51 Å", "energy_meV_per_magnetic_atom": -13.6}, {"order": "parallel spins", "energy_meV_per_magnetic_atom": 0}, {"order": "no moments", "energy_meV_per_magnetic_atom": 2896}]}, "ground_state": {"method": "r²SCAN+U+rVV10", "program": "dft", "energy_above_hull_meV_per_atom": 12}, "notes_on_the_results": {"notes": ["By their coarse meshes of k-points, the list's energies can be several meV off.", "Spins are opposed in 2/3 of the Fe–Fe pairs at 7.51 Å and in none at 10.62 Å. The spins form alternating (100) layers, 5.3 Å apart. With its spins parallel, the net moment is 5.00 μB per formula unit, which counts the spin outside the spheres too.", "This is the lowest state found from four collinear starts. The list's distances and energies, per Fe, are from rougher runs with fewer k-points, on the structure relaxed from parallel spins. With the full k-points, and relaxed only where that promised a gain, this state lies 17.8 meV per Fe below parallel spins. Relaxing this order promised next to no gain, so its structure is the one to which the parallel start relaxed. In the list, the state at +2896 is a metal."]}}